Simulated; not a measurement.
{"formula": "VRhAs", "space_group": "P-62m", "property": "relaxed structure and formation energy", "method": {"name": "r²SCAN", "program": "dft", "known_error": "On magnetic metals in our tests, it missed measured formation enthalpies by 0.08 eV per atom and volumes by 2% on average. Its competing phases and elements may have used any of our builds. Put on one zero, their energies agreed within 0.13 meV per atom in nine of ten, but about one magnetic run in fifty ended in another state."}, "notes": ["A learned potential took the relaxation's first steps, and DFT finished it. No distortion of lower symmetry was looked for, except any that an order of spins or orbitals brings, so the crystal may be unstable against one.", "The hull is built from a list of measured and predicted phases of these elements, in the same method. Most of those were relaxed by a learned potential and then loosely by DFT, which in a few left the potential's cell as it was.", "In our tests the cohesive energies of 22 transition metals missed by 0.4 eV per atom on average, and a compound carries its elements' errors in proportion.", "A label such as As1 counts that element's sites, in the structure's order.", "The formation energy is relative to bcc V, fcc Rh and black As (not its usual form).", "r²SCAN can give a metal moments that are too large, or that the real one lacks, and can choose the wrong order.", "r²SCAN's large moments on V made several metals' volumes over 5% too large in our tests."], "caution": "Some of these results are doubtful; see the notes after them.", "values": {"formation_energy_eV_per_atom": -0.586, "energy_above_hull_meV_per_atom": 32, "cohesive_energy_eV_per_atom": 4.91, "band_gap_eV": 0.0, "states_at_fermi_level_per_eV_per_atom": 0.15, "unenhanced_sommerfeld_coefficient_mJ_per_K2_per_mol_of_atoms": 0.36, "density_g_per_cm3": 8.6, "volume_Å3_per_atom": 14.72, "magnetic_order": "antiferromagnetic", "kind_of_order_is_decided_in_this_method": true, "net_moment_μB_per_formula_unit": 0.0, "dimensions_of_bonding": 3, "is_polar": false, "nearest_neighbours_Å": {"Rh–As": 2.4, "V–As": 2.61}, "neighbours": {"V": "5 As (1 at 2.61 and 4 at 2.70 Å), 6 Rh (2 at 2.84 and 4 at 2.97 Å) and 4 V at 3.32 Å", "Rh": "4 As (2 at 2.40 and 2 at 2.50 Å), 2 Rh at 2.81 Å and 6 V (2 at 2.84 and 4 at 2.97 Å) [RhAs₄ tetrahedron, angles 99 to 115°]", "As1": "6 Rh at 2.50 Å and 3 V at 2.61 Å [AsRh₆V₃ tricapped trigonal prism]", "As2": "3 Rh at 2.40 Å and 6 V at 2.70 Å [AsRh₃V₆ tricapped trigonal prism]"}, "lowest_mixture_of_other_formulas": [{"formula": "VAs", "space_group": "Cmcm", "share_of_atoms": 0.533, "formation_energy_eV_per_atom": -0.658, "structure_is_from": "the Materials Project"}, {"formula": "VRh3", "space_group": "P6_3/mmc", "share_of_atoms": 0.267, "formation_energy_eV_per_atom": -0.424, "structure_is_from": "the Materials Project"}, {"formula": "Rh2As", "space_group": "Fm-3m", "share_of_atoms": 0.2, "formation_energy_eV_per_atom": -0.525, "structure_is_from": "the Materials Project"}], "energy_above_that_mixture_meV_per_atom": -17}, "structure": {"cell": {"a": 6.342, "c": 3.802}, "sites": [["V", "3f", 0.412, 0, 0], ["Rh", "3g", 0.7443, 0, 0.5], ["As", "1a", 0, 0, 0], ["As", "2d", "1/3", "2/3", 0.5]], "relaxed_in": "r²SCAN", "before_relaxation": {"source": "a calculated one from the Open Quantum Materials Database", "space_group": "P-62m", "cell": {"a": 6.342, "c": 3.784}, "sites": [["V", "3f", 0.4096, 0, 0], ["Rh", "3g", 0.7414, 0, 0.5], ["As", "1a", 0, 0, 0], ["As", "2d", "1/3", "2/3", 0.5]]}}, "notes_on_the_results": {"notes": ["The states at the Fermi level are averaged over about 0.1 eV. Its bands overlap so little that this average may be what gives it most of them, so they and the Sommerfeld coefficient are only rough.", "Through its 5 As, V shares edges with 6 V and 6 Rh, and corners with 10 V (V–As–V 120 to 138°) and 6 Rh. Through its 4 As, Rh shares edges with 6 V and 2 Rh, and corners with 6 V and 10 Rh (Rh–As–Rh 99 to 142°).", "The crystal lies 32 meV per atom above another structure of this formula, one from the Materials Project in space group Pnma. That structure has a formation energy of −0.618 eV per atom and 14.7 Å³ per atom, and is listed with 12 atoms in its primitive cell. On its own mesh of k-points, that structure's gap is 0.1 eV in r²SCAN (a full calculation may find another magnetic order, and a gap that differs by about 1 eV). The Materials Project or the COD lists a sample in that space group.", "The VRh₃ in the mixture lies 9 meV per atom below a measured form, which is in space group Pm-3m (COD 1523066).", "The relaxed crystal is itself among the listed phases, one built by analogy with a form of MnRhAs.", "A non-collinear magnetic order, of which none was calculated, is likely to be lower.", "In its magnetic order, a distortion strains the crystal by up to 0.2% and shifts atoms by up to 0.03 Å, which is averaged out in the structure that is given.", "Any gap is under 0.05 eV, as the valence and conduction bands touch or nearly do. They are at most 0.04 eV apart.", "Its bands, in r²SCAN, touch or overlap only slightly, and that functional can close a real gap."]}, "run_times": {"relaxation_and_ground_state": ["The learned potential PET-OMat, first guess at the structure, which DFT may not use (9 atoms): 7 s on 4 vCPUs (Intel Xeon).", "r²SCAN single point, 7 runs: from 13 s (9 atoms, 324 k-points, light settings) to 61 s (9 atoms, 832 k-points, spin-polarised) on 4 vCPUs (Intel Xeon), summing to 3.7 min.", "r²SCAN single point, 8 runs (18 atoms, spin-polarised): from 16 s to 59 s (both of those: 162 k-points, light settings) on 16 vCPUs, summing to 3.7 min.", "r²SCAN relaxation, 3 runs (spin-polarised): from 21 s (9 atoms, 360 k-points, 11 steps) to 57 s (18 atoms, 144 k-points, 6 steps) on 16 vCPUs (AMD EPYC), summing to 1.9 min.", "r²SCAN single point with band energies, 3 runs (18 atoms, 384 k-points, spin-polarised): from 31 s (bands at 11 k-points) to 76 s (bands at 170 k-points) on 16 vCPUs (AMD EPYC), summing to 2.4 min.", "Together these used 2.4 vCPU-hours."]}}